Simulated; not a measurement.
{"formula": "Hg3OCl4", "space_group": "P2_13", "property": "relaxed structure and formation energy", "method": {"name": "r²SCAN", "program": "dft", "known_error": "On oxides and halides in our tests, it missed measured formation enthalpies by 0.07 eV per atom and volumes by 1% on average. Its competing phases and elements may have used any of our builds. Put on one zero, their energies agreed within 0.13 meV per atom in nine of ten, but about one magnetic run in fifty ended in another state."}, "notes": ["The values with spin–orbit coupling rest on a further run, with no atom moved. All the others leave it out.", "The hull is built from a list of measured and predicted phases of these elements, in the same method. Most of those were relaxed by a learned potential and then loosely by DFT, which in a few left the potential's cell as it was.", "A label such as Cl1 counts that element's sites, in the structure's order.", "The formation energy is relative to solid Hg, O₂ molecules and Cl₂ molecules.", "Our list of phases has no other structure of this formula, so none was compared.", "The gap of a halide in r²SCAN is typically 25 to 35% too narrow, by our tests."], "structure": {"cell": {"a": 9.316}, "sites": [["Hg", "12b", 0.0174, 0.268, 0.4288], ["O", "4a", 0.9296, 0.9296, 0.9296], ["Cl", "4a", 0.321, 0.321, 0.321], ["Cl", "12b", 0.0565, 0.5861, 0.2236]], "relaxed_in": "r²SCAN", "before_relaxation": {"source": "a measured one from the Crystallography Open Database", "space_group": "P2_13", "cell": {"a": 9.26}, "sites": [["Hg", "12b", 0.018, 0.268, 0.425], ["O", "4a", 0.942, 0.942, 0.942], ["Cl", "4a", 0.312, 0.312, 0.312], ["Cl", "12b", 0.029, 0.566, 0.23]]}}, "values": {"formation_energy_eV_per_atom": -0.715, "energy_above_hull_meV_per_atom": 0, "cohesive_energy_eV_per_atom": 1.89, "band_gap_eV": 1.93, "gap_is_direct": false, "least_direct_gap_eV": 2.13, "density_g_per_cm3": 6.24, "volume_Å3_per_atom": 25.26, "magnetic_order": "none", "formation_energy_with_spin_orbit_eV_per_atom": -0.712, "band_gap_with_spin_orbit_eV": 1.86, "least_direct_gap_with_spin_orbit_eV": 2.01, "dimensions_of_bonding": 3, "is_polar": false, "nearest_neighbours_Å": {"Hg–O": 2.06, "Hg–Cl": 2.32}, "neighbours": {"Hg": "1 O at 2.06 Å and 5 Cl (1 at 2.32 and 4 at 3.04 to 3.19 Å) [1 more Cl at 3.55 Å]", "O": "3 Hg at 2.06 Å", "Cl1": "6 Hg (3 at 3.04 and 3 at 3.08 Å)", "Cl2": "3 Hg (1 at 2.32, 1 at 3.12 and 1 at 3.19 Å)"}, "shortest_distances_of_other_pairs_Å": {"Hg–Hg": 3.56}, "lowest_mixture_of_other_formulas": [{"formula": "HgCl2", "space_group": "Cmc2_1", "share_of_atoms": 0.562, "formation_energy_eV_per_atom": -0.798, "structure_is_by_analogy": true}, {"formula": "Hg3O2Cl2", "space_group": "P2_1/c", "share_of_atoms": 0.438, "formation_energy_eV_per_atom": -0.589, "structure_is_from": "the Materials Project"}], "energy_above_that_mixture_meV_per_atom": -8}, "measured": ["Measured at an unlisted temperature: a = 9.260 Å (Weiss et al., Zeitschrift für anorganische und allgemeine Chemie 274, 151, 1953; COD 1542251). The relaxed volume is 1.8% larger. In the measured cell, the relaxed fractional coordinates put the farthest atom 0.32 Å from its measured place. One Hg atom's nearest Cl in the measured crystal lies at 2.40 Å, and in the relaxed one those two lie 2.32 Å apart. Either the calculation or the measurement may be at fault, since published coordinates are often much less sure than the cell.", "Measured: volume 24.81 Å³/atom (diffraction)."], "notes_on_the_results": {"notes": ["DFT reaches this structure both by itself and after a learned potential has taken the relaxation's first steps. No distortion of lower symmetry was looked for, except any that an order of spins or orbitals brings, so the crystal may be unstable against one.", "Through its 1 O and 5 Cl, Hg shares edges with 6 Hg, and corners with 6 Hg (Hg–Cl–Hg 102 to 153°).", "The HgCl₂ in the mixture lies 2 meV per atom below a measured form, which is in space group Pnma (COD 9009212).", "The relaxed crystal is itself among the listed phases, one from the Materials Project, and the Materials Project or the COD lists a sample in its space group.", "No moments survive from a start with parallel spins.", "The band gap is indirect, from X to Γ. The least direct gap lies at Γ."]}, "run_times": {"relaxation_and_ground_state": ["The learned potential PET-MAD, first guess at the structure, which DFT may not use (32 atoms): 12 s on 4 vCPUs (AMD EPYC).", "r²SCAN single point, 2 runs (32 atoms, 3×3×3 k-mesh, spin-polarised): 17 s each on 16 vCPUs (AMD EPYC).", "r²SCAN single point (32 atoms, 3×3×3 k-mesh): 24 s on 4 vCPUs (AMD EPYC).", "r²SCAN relaxation, 4 runs (32 atoms): from 9 s (3×3×3 k-mesh, 4 steps) to 17 s (3×3×3 k-mesh, 6 steps) on 16 vCPUs (AMD EPYC), summing to 57 s.", "r²SCAN single point with band energies, 3 runs (32 atoms, 3×3×3 k-mesh): from 25 s (bands at 18 k-points) to 32 s (bands at 22 k-points) on 16 vCPUs (AMD EPYC), summing to 89 s.", "r²SCAN single point with band energies (32 atoms, 3×3×3 k-mesh, bands at 1 k-point): 24 s on 4 vCPUs (AMD EPYC).", "r²SCAN+SOC single point with band energies (32 atoms, 3×3×3 k-mesh, bands at 10 k-points): 55 s on 16 vCPUs (AMD EPYC).", "Together these used 67 vCPU-minutes."]}}